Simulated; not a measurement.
{"formula": "Mg3Pd2Al", "space_group": "Fd-3m", "property": "optical response and colour of a metal", "method": {"name": "r²SCAN", "program": "dft", "known_error": "In our tests on 21 metals, its reflectance near 633 nm missed the measured one by 4 percentage points in the median, but by 19 to 28 in copper, TiN and AuAl₂, and in an earlier test by 38 in VN."}, "notes": ["The spectrum is that of independent particles, without local fields or spin–orbit coupling. The free electrons' damping isn't calculated, but taken as 0.1 eV. The transitions between bands are smeared by 0.1 eV, and their lifetimes, which would smooth peaks and dips, are left out.", "A reflectance is a flat surface's at normal incidence, and the colour is that of its mirror reflection in daylight. They and ε are means over polarisations. The film is free-standing and has that mean ε, and the sunlight is AM1.5G. The sphere is far smaller than the wavelength, and a value for a range is a mean over photon energy. The dip is the lowest clear local minimum from 390 to 750 nm, and its place is only rough.", "The lowest plasmon is taken as the first energy at which ε₁ rises through zero with an ε₂ under 2, or under 5 if that zero is sharp. The strongest peak of energy loss can lie far higher. Over 8 eV ε₁ often grazes zero, so the plasmon can be many eV wide, and another zero could have counted. Its energy hasn't been tested against measurement."], "values": {"unscreened_plasma_energy_of_free_electrons_eV": 5.06, "lowest_plasmon_eV": 11.15, "interband_onset_eV": null, "reflectance_percent": {"450 nm": 63, "550 nm": 66, "633 nm": 67, "650 nm": 66}, "permittivity_at_633_nm": {"ε1": -12, "ε2": 23}, "dip_in_reflectance": {"wavelength_nm": 740, "reflectance_percent": 56}, "interband_ε2": {"0.5 eV": 84, "0.75 eV": 34, "1 eV": 24, "1.25 eV": 17, "1.5 eV": 17, "2 eV": 21, "3 eV": 10, "5 eV": 3.7}, "plasmonic_quality_−ε1/ε2_at_633_nm": 0.52, "colour_CIELAB": {"L*": 85, "a*": 0, "b*": 2, "C*": 2}, "sunlight_absorbed_by_an_opaque_piece_percent": 30, "daylight_through_a_10_nm_film_percent": 23, "absorption_of_a_small_sphere_in_water_um2_per_um3": {"400 to 700 nm": 16, "700 to 1350 nm": 5.6}, "mean_interband_ε2_from_800_to_2500_nm": 29}, "structure": {"origin_choice": 2, "cell": {"a": 11.836}, "sites": [["Mg", "48f", 0.4313, 0.125, 0.125], ["Pd", "32e", 0.2125, 0.2125, 0.2125], ["Al", "16c", 0, 0, 0]], "relaxed_in": "r²SCAN", "starting_structure": "a guess, made by putting other elements into another crystal's structure, and relaxing or resizing it with learned potentials"}, "ground_state": {"method": "r²SCAN", "program": "dft", "energy_above_hull_meV_per_atom": 0, "magnetic_order": "none"}, "notes_on_the_results": {"notes": ["With the transitions between bands, the lowest plasmon lies at 11.15 eV, where the mean ε₁ rises through zero and ε₂, with the free electrons' part, is 1.5.", "Up to 8 eV, the mean ε₂ of the transitions between bands has a local peak of 27 at 1.8 eV. It is already over 1 at 0.3 eV, the lowest energy that is looked at, so no onset is given. A clear window, in which it stays under 1 just above the plasmon, is looked for only where the plasmon lies under 5 eV.", "Between 0.5 and 5 eV, a small sphere of it in water absorbs with its most prominent peak at 1.64 eV, where its cross-section for each volume is 9.4 μm² per μm³ and ε is −3.9 + 19i. By 5 eV that cross-section has risen further, to 137. The sphere's plasmon needs ε₁ near −3.5 and a small ε₂."]}, "run_times": {"this_property": ["r²SCAN single point with independent-particle optics (24 atoms, 6×6×6 k-mesh, 304 bands, k·p interpolation between the k-points): 2.6 min on 4 vCPUs (AMD EPYC)."]}}